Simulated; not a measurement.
{"formula": "Ba3AcIr2O9", "space_group": "P6_3/mmc", "property": "electric field gradients and quadrupole couplings", "method": {"name": "r²SCAN", "program": "dft", "known_error": "These runs use the DFT code's usual PAW data, as the ground state did."}, "notes": ["The gradients are for atoms at rest. Vzz is the tensor's principal value of largest size. A coupling is the size of eQVzz/h, for the isotope's tabulated quadrupole moment Q (Stone, IAEA, INDC(NDS)-0833, 2021). A site's number counts its element's sites in the structure's order.", "Spin–orbit coupling is left out, which can move the gradients at and beside Ir. In our tests it moved some heavy elements' by next to nothing, and Bi's in Bi₂Se₃ by over half.", "We haven't compared a gradient at Ac with measurement, so the known error doesn't cover it.", "The gradients are those of the magnetic state, whose order, uneven filling of the orbitals or slight distortion can give a site a gradient or an asymmetry that the structure's symmetry forbids. Where it makes a site's atoms differ, the largest is given. An NQR line leaves out the hyperfine field of that order, which would split it.", "The remaining notes are on the crystal's structure and ground state.", "Without a U, r²SCAN can turn an insulating oxide or halide with moments into a metal.", "r²SCAN can give a metal moments that are too large, or that the real one lacks, and can choose the wrong order."], "caution": "Some of these results are doubtful; see the notes after them.", "structure": {"cell": {"a": 5.951, "c": 15.624}, "sites": [["Ba", "2b", 0, 0, 0.25], ["Ba", "4f", "1/3", "2/3", 0.1164], ["Ac", "2a", 0, 0, 0], ["Ir", "4f", "1/3", "2/3", 0.6706], ["O", "6h", 0.5071, 0.0142, 0.25], ["O", "12k", 0.1784, 0.3568, 0.6003]], "relaxed_in": "r²SCAN", "starting_structure": "a guess, made by putting other elements into another crystal's structure, and relaxing or resizing it with learned potentials"}, "values": {"sites": {"Ba1": {"Vzz_1e21_V_per_m2": 2.4, "asymmetry": 0.0, "isotope": "137Ba", "quadrupole_coupling_size_MHz": 13.7, "highest_NQR_line_MHz": 6.85}, "Ba2": {"Vzz_1e21_V_per_m2": 7.91, "asymmetry": 0.0, "isotope": "137Ba", "quadrupole_coupling_size_MHz": 45.2, "highest_NQR_line_MHz": 22.6}, "Ac": {"Vzz_1e21_V_per_m2": -34.6, "asymmetry": 0.0}, "Ir": {"Vzz_1e21_V_per_m2": 30.8, "asymmetry": 0.0, "Vzz_axis": "along c", "isotope": "191Ir", "quadrupole_coupling_size_MHz": 608, "highest_NQR_line_MHz": 304}, "O1": {"Vzz_1e21_V_per_m2": -8.22, "asymmetry": 0.12, "isotope": "17O", "quadrupole_coupling_size_MHz": 5.09, "highest_NQR_line_MHz": 1.52}, "O2": {"Vzz_1e21_V_per_m2": 8.09, "asymmetry": 0.11, "isotope": "17O", "quadrupole_coupling_size_MHz": 5.01, "highest_NQR_line_MHz": 1.5}}}, "ground_state": {"method": "r²SCAN", "program": "dft", "energy_above_hull_meV_per_atom": 0, "magnetic_order": "ferromagnetic", "kind_of_order_is_decided_in_this_method": false}, "notes_on_the_results": {"notes": ["By Löwdin's projections in the DFT code, Ir's d orbitals hold 6.93 electrons, and dxy + dx²−y² − (dxz + dyz)/2 − dz² is +0.40, with z along the axis of Vzz. These counts move charge from anions to cations, so they compare only between sites with like neighbours, and to about 0.03 electron. A positive imbalance makes Vzz more positive, but uneven p orbitals, which aren't counted, often outweigh it.", "The gradient at Ir is less sure than the known error says.", "At Ba1, Ba2, Ac, O1 and O2, a coarser mesh of k-points may change the gradient by up to a quarter, or by 0.04 × 10²¹ V/m² where it is small.", "The remaining notes are on the crystal's structure and ground state.", "The magnetic order is undecided, since the lowest states are too close to rank with confidence.", "The Ir ions lie on a symmetry axis and, by a rough count from the net moment, may have their d level partly filled. Uniform strains that split it led to no clearly lower state, but no run started from a Jahn–Teller distortion that alternates from ion to ion. So r²SCAN could have missed a gap that needs such a distortion, or an order of the orbitals or charges.", "Spin–orbit coupling takes the ground state's density of states at the Fermi level from 0.34 to 0.45 per eV per atom."]}, "run_times": {"this_property": ["r²SCAN single point with electric field gradients (30 atoms, 324 k-points, spin-polarised): 91 s on 16 vCPUs (Intel Xeon).", "r²SCAN single point with electric field gradients on a coarser k-mesh as a check (30 atoms, 147 k-points, spin-polarised): 3.1 min on 4 vCPUs (Intel Xeon).", "r²SCAN single point (30 atoms, 324 k-points, spin-polarised): 1.8 min on 16 vCPUs (Intel Xeon).", "Together these used 65 vCPU-minutes."]}}